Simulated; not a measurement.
{"formula": "RbBrCl3", "space_group": "P1", "property": "effective masses", "method": {"name": "r²SCAN+rVV10 without spin–orbit coupling or phonons, as the bare bands' conductivity masses, averaged over each edge's carriers at 300 K", "program": "The DFT code and BoltzTraP2 26.3.1", "known_error": "We have no test on bands as narrow as its holes', whose masses depend strongly on the functional, and whose real carriers often hop as small polarons, while in our tests the electrons' masses of 12 semiconductors were 8% off HSE06's."}, "notes": ["A carrier's mass is the harmonic mean over directions.", "The distance to the next band is the least at one k-point, among the states within 0.1 eV of the edge.", "Values are capped at 50 mₑ. A heavier mass is only rough, and the interpolation's noise can make it far too light.", "Coordinates of k are in the reciprocal axes of the conventional cell.", "The remaining notes are on the crystal's structure and ground state.", "The gap of a halide in r²SCAN+rVV10 is typically 25 to 35% too narrow, by our tests."], "caution": "Some of these results are doubtful; see the notes after them.", "values": {"electron_mass_mₑ": 0.78, "electron_masses_by_direction_mₑ": {"along [1−10]": 0.26, "across that direction": "over 50"}, "electron_density_of_states_mass_mₑ": 6.8, "effective_density_of_conduction_states_at_300_K_per_cm3": 4.4e+20, "conduction_bottom_at": "zone-boundary point k = (0, 0.5, 0)", "distance_to_the_next_conduction_band_eV": 0.11, "hole_mass_mₑ": 3.5, "hole_masses_by_direction_mₑ": {"at 5° from the normal to the bc plane": 1.3, "at 4° from b": 15, "at 2° from the normal to the ab plane": "over 50"}, "hole_density_of_states_mass_mₑ": 7.2, "effective_density_of_valence_states_at_300_K_per_cm3": 4.8e+20, "valence_top_at": "zone-boundary point k = (0.5, 0.5, 0)", "distance_to_the_next_valence_band_eV": 0.06}, "structure": {"cell": {"a": 5.274, "b": 6.99, "c": 8.746, "alpha": 83.13, "beta": 91.97, "gamma": 78.43}, "sites": [["Rb", "1a", 0, 0, 0], ["Rb", "1a", 0.4855, 0.3805, 0.4822], ["Br", "1a", 0.036, 0.4847, 0.1582], ["Br", "1a", 0.7233, 0.6729, 0.7485], ["Cl", "1a", 0.0111, 0.857, 0.524], ["Cl", "1a", 0.2141, 1.0038, 0.3666], ["Cl", "1a", 0.4417, 0.2371, 0.1368], ["Cl", "1a", 0.4842, 0.9934, 0.7722], ["Cl", "1a", 0.6558, 0.7075, 0.1935], ["Cl", "1a", 0.9907, 0.3568, 0.713]], "relaxed_in": "r²SCAN+rVV10", "starting_structure": "a calculated one from the Open Quantum Materials Database"}, "ground_state": {"method": "r²SCAN+rVV10", "program": "dft", "energy_above_hull_meV_per_atom": 14, "magnetic_order": "none"}, "notes_on_the_results": {"notes": ["Electrons, whose edge lies at the zone-boundary point k = (0, 0.5, 0): 0.26 mₑ along [1−10] and over 130 across that direction, with a harmonic mean of 0.78. Their density-of-states mass, with all bands and valleys, is 6.76 mₑ. At the edge's own wavevector, the next band lies 0.21 eV higher. Among the states within 0.1 eV of the edge, that vertical distance falls to about 0.11 eV.", "Holes, whose edge lies at the zone-boundary point k = (0.5, 0.5, 0): 1.27 mₑ at 5° from the normal to the bc plane, 15.2 at 4° from b and 140 at 2° from the normal to the ab plane, with a harmonic mean of 3.49. Their density-of-states mass, with all bands and valleys, is 7.15 mₑ. At the edge's own wavevector, the next band lies 0.22 eV lower. Among the states within 0.1 eV of the edge, that vertical distance falls to about 0.06 eV.", "A check of the slopes at some points suggests that the interpolation makes the electrons about 10% too light."]}, "run_times": {"this_property": ["r²SCAN+rVV10 single point with band energies, 5 runs (10 atoms, 36 k-points): from 10 s (bands at 82 k-points) to 23 s (bands at 320 k-points) on 16 vCPUs (AMD EPYC), summing to 89 s.", "r²SCAN+rVV10 single point with band energies (10 atoms, 36 k-points, bands at 2 k-points): 13 s on 4 vCPUs (AMD EPYC).", "BoltzTraP2, band interpolation and Boltzmann transport (10 atoms, 7 bands, 613 irreducible k-points): 8 s on 4 vCPUs (Intel Xeon).", "Together these used 25 vCPU-minutes."]}}